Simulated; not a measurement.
{"formula": "Ba2CoRhO6", "space_group": "I4/mmm", "property": "band gap", "method": {"name": "HSE06, without phonons or spin–orbit coupling", "program": "dft", "known_error": "In our tests HSE06 and r²SCAN disagreed on which magnets are half-metals, as on Co₂MnSi and Co₂FeSi, and we have no test of one spin's gap against measurement."}, "notes": ["HSE06 exaggerates a metal's splitting of the spins, and can make a half-metal of one that really has no such gap, or no moments.", "The calculation keeps the crystal's symmetry, so it could miss a gap that needs orbitals or charges to order, or atoms to pair.", "Spin–orbit coupling, which is left out, can open a gap in a partly filled 4d or 5d shell.", "An atomic sphere holds only a third to three quarters of a 4d or 5d ion's spin.", "The remaining notes are on the crystal's structure and ground state.", "r²SCAN+U can choose the wrong magnetic order, or give one to a crystal that really has none."], "caution": "The crystal's structure or ground state is in some doubt; see the notes after the results.", "values": {"band_gap_eV": 0.0, "gap_of_one_spin_eV": 2.89, "sizes_of_the_largest_moments_within_atomic_spheres_μB": {"Co": 2.97, "Rh": 1.01, "O": 0.28}}, "structure": {"cell": {"a": 5.738, "c": 7.797}, "sites": [["Ba", "4d", 0, 0.5, 0.25], ["Co", "2a", 0, 0, 0], ["Rh", "2b", 0, 0, 0.5], ["O", "4e", 0, 0, 0.2438], ["O", "8h", 0.2586, 0.2586, 0]], "relaxed_in": "r²SCAN+U (U = 2.3 eV on Co)", "starting_structure": "a calculated one from the Alexandria database"}, "ground_state": {"method": "r²SCAN+U", "program": "dft", "energy_above_hull_meV_per_atom": 29, "band_gap_eV": 0.0, "magnetic_order": "ferromagnetic", "kind_of_order_is_decided_in_this_method": false}, "notes_on_the_results": {"notes": ["It is a half-metal in HSE06: the majority spin has a gap of 2.89 eV, with the Fermi level about 1.1 eV above the gap's lower edge.", "In r²SCAN+U it is a half-metal too.", "The remaining notes are on the crystal's structure and ground state.", "The Co and Rh ions lie on a symmetry axis and, by a rough count from the net moment, may have their d level partly filled, and no run started from a Jahn–Teller distortion that alternates from ion to ion. So r²SCAN+U could have missed a gap that needs such a distortion, or an order of the orbitals or charges.", "The crystal comes out as a metal with its U, which suits insulators: a U favours moments, and an order of charges or orbitals that would open a gap can be missed.", "The ground state leaves out spin–orbit coupling, which is strong on Rh, and can change or remove the moments, and with them the order and any gap."]}, "run_times": {"this_property": ["HSE06 single point with band energies, 2 runs (10 atoms, 5×5×5 k-mesh, bands at 11 k-points, spin-polarised): 36 to 38 s each on 16 vCPUs (AMD EPYC).", "PBEsol+U single point, 4 runs (10 atoms, 3×3×3 k-mesh, spin-polarised): 5 to 7 s each on 4 vCPUs (AMD EPYC), summing to 24 s.", "PBEsol+U search for the lowest filling of the orbitals (10 atoms, 3×3×3 k-mesh, spin-polarised, light settings): 23 s on 4 vCPUs (AMD EPYC).", "Together these used 23 vCPU-minutes."]}}